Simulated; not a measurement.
{"formula": "CdTe", "space_group": "P6_3mc", "property": "point defect", "of": {"defect": "N on Te's site"}, "method": {"name": "r²SCAN+rVV10 supercell at one k-point, searched from several starting structures in PBEsol, corrected for its size, and set against HSE06's band edges", "program": "VASP 6.6.1, with our DFT code for the band edges and the permittivity, and pydefect 0.10.1 for the correction", "known_error": "Twenty-four acceptors' levels were 0.26 eV from measured ones on average, and mostly too deep; formation energies were 0.5 eV off for Schottky and Frenkel pairs, nearly all in halides, and a like calculation of neutral oxygen vacancies was 0.8 eV off."}, "notes": ["Charges from +1 to −1 were calculated, in a supercell of 48 atoms whose images lie 11.9 Å apart. There, at one mean-value k-point, away from Γ, VASP relaxed eight defect structures with PBEsol, and then, with r²SCAN+rVV10, the best at each charge that the defect held. A relaxation stops, often at its first step in the second functional, once it is predicted to gain under 4 meV more in the first or 8 meV in the second, and that gain is counted. One that runs out of steps may have up to 50 meV left. The size correction (after Kumagai and Oba) uses a static permittivity of 10.0 to 10.4 by axis.", "N₂ is taken as no richer than at 1000 K and 1 bar, and all else is at 0 K.", "Only the nearest neighbours are listed, so longer bonds may be left out.", "The remaining notes are on the crystal's structure and ground state.", "The gap in r²SCAN+rVV10 is typically 20 to 30% too narrow, by our tests.", "With spin–orbit coupling a gap in r²SCAN+rVV10 is usually too narrow, so it needn't be nearer the real one than the gap without."], "caution": "Some of these results are doubtful; see the notes after them.", "structure": {"cell": {"a": 4.605, "c": 7.55}, "sites": [["Cd", "2b", "1/3", "2/3", 0], ["Te", "2b", "1/3", "2/3", 0.3742]], "relaxed_in": "r²SCAN+rVV10", "starting_structure": "a calculated one from the Materials Project"}, "values": {"host_band_gap_eV": 1.61, "stable_charges": [0, -1], "transition_levels": [{"charges": "0/-1", "above_valence_band_eV": 0.07, "below_conduction_band_eV": 1.54, "kind": "shallow acceptor"}], "formation_energy_with_fermi_level_at_valence_band_top_eV": {"0": 3.58, "-1": 3.65}, "formation_energy_with_fermi_level_in_mid_gap_eV": 2.85, "growth_for_these_energies": {"favours_the_defect": "most", "chemical_potentials_from_elements_at_0_K_eV": {"N": -1.03, "Te": -1.03}, "in_equilibrium_with": ["elemental Cd", "N₂ gas at 1000 K and 1 bar"]}}, "measured": ["Measured on CdTe (F-43m): defect level above the valence band 57 meV (for N, acceptor, Te site, hole concentration 2.75e17 cm-3, C-V and photoluminescence).", "Measured on CdTe (F-43m): defect level above the valence band 56 meV (for N, acceptor, Te site, photoluminescence).", "Measured on CdTe (F-43m): defect level above the valence band 57 meV, or 0.057 eV (for N, acceptor, Te site, hole concentration 2.75e17 cm-3, C-V and photoluminescence).", "Measured on CdTe (F-43m): defect level above the valence band 56 meV (for N, acceptor, photoluminescence)."], "ground_state": {"method": "r²SCAN+rVV10", "program": "our DFT code", "energy_above_hull_meV_per_atom": 0, "magnetic_order": "none"}, "notes_on_the_results": {"notes": ["Aligned by the mean electrostatic potential, HSE06's valence-band top lies 0.22 eV below r²SCAN+rVV10's, and its conduction-band bottom 0.17 eV above r²SCAN+rVV10's, whose gap is 1.22 eV with the supercell's settings. These values leave out spin–orbit coupling, which narrows the ground state's gap by 0.26 eV. Unless it is said below, a deep level stays put while those edges move, so its depth changes by that edge's shift.", "The level (0/−1) is shallow: no deeper state of its hole was found by a search that began in PBEsol, and a hydrogen-like model with a calculated band mass of 0.54 free-electron masses binds it by roughly 0.073 eV.", "At a charge of −1, it has 4 Cd at 2.19 Å, where Te had 4 Cd at 2.82 Å.", "With the Fermi level at the valence-band top, the formation energy is 4.38 eV at a charge of +1. By these runs that charge is never stable, and in a larger cell the defect may not keep it.", "Another form of this crystal is 3 meV per atom lower, so this one may be unstable to a distortion that this supercell can't hold."]}, "run_times": {"this_property": ["Our DFT code, r²SCAN single point, 2 runs (4 atoms): 6 s (75 k-points) and 7 s (320 k-points) on 4 vCPUs (AMD EPYC).", "Our DFT code, r²SCAN single point with band energies, 3 runs (4 atoms): from 6 s (75 k-points, bands at 3 k-points) to 10 s (75 k-points, bands at 60 k-points) on 4 vCPUs, summing to 22 s.", "Our DFT code, HSE06 single point (4 atoms, 144 k-points): 20 s on 16 vCPUs (AMD EPYC).", "Our DFT code, r²SCAN DFPT Γ-point phonons, permittivity and Born charges with their ground state (4 atoms, 196 k-points, 600-point k-mesh for the density and further k-points of its own for the field's response): 91 s on 4 vCPUs (AMD EPYC).", "pydefect, finite-size charge corrections, 7 runs: 2 to 3 s each on 4 vCPUs, summing to 16 s.", "Its runs, timed or not, include those on the perfect crystal, and any on an element, but not those behind its hull of competing phases."]}}